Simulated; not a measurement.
{"formula": "Cs2RbInAs2", "space_group": "Ibam", "property": "band gap", "method": {"name": "HSE06, without phonons or spin–orbit coupling, but for the values that name the coupling", "program": "dft", "known_error": "In our tests on 150 semiconductors to which it gave 1 to 4 eV, HSE06 missed the measured gap by 0.3 eV on average, and was up to about 1 eV too narrow in ionic ones."}, "notes": ["HSE06's band edges were sought on its k-mesh, at points where the ground state's bands lie at or near their edges, and where its own levels pointed to a narrower gap. So a place that symmetry doesn't fix is usually taken from those bands, and is only rough.", "Coordinates of k are in the reciprocal axes of the conventional cell."], "values": {"band_gap_eV": 1.25, "gap_type": "indirect, but nearly direct", "valence_top_at": "near k = (0, 0.36, 0)", "conduction_bottom_at": "Γ", "least_direct_gap_eV": 1.27, "least_direct_gap_at": "Γ", "band_gap_with_spin_orbit_eV": 1.24}, "structure": {"cell": {"a": 7.954, "b": 15.936, "c": 7.111}, "sites": [["Cs", "8j", 0.235, 0.3235, 0], ["Rb", "4a", 0, 0, 0.25], ["In", "4b", 0.5, 0, 0.25], ["As", "8j", 0.1836, 0.593, 0]], "relaxed_in": "r²SCAN+rVV10", "starting_structure": "a calculated one from the Alexandria database"}, "ground_state": {"method": "r²SCAN+rVV10", "program": "dft", "energy_above_hull_meV_per_atom": 0, "band_gap_eV": 0.91, "magnetic_order": "none"}, "notes_on_the_results": {"notes": ["At their nearest, the two edges' k-points lie 0.14 Å⁻¹ apart.", "The gap with spin–orbit coupling is HSE06's, less the 0.01 eV that the coupling takes from the gap in r²SCAN on this structure."]}, "run_times": {"this_property": ["HSE06 single point with band energies (12 atoms, 32 k-points, bands at 5 k-points): 48 s on 16 vCPUs (Intel Xeon).", "r²SCAN single point, 2 runs (12 atoms): 9 s (24 k-points) and 24 s (96 k-points) on 4 vCPUs (Intel Xeon).", "r²SCAN single point with band energies (12 atoms, 48 k-points, bands at 54 k-points): 8 s on 16 vCPUs (AMD EPYC).", "r²SCAN single point with band energies (12 atoms, 48 k-points, bands at 12 k-points): 22 s on 4 vCPUs (Intel Xeon).", "r²SCAN+SOC single point with band energies (12 atoms, 32 k-points, with a search for the band edges over many further k-points): 14 s on 16 vCPUs (AMD EPYC).", "Together these used 22 vCPU-minutes.", "Of these, the runs added for a study of the band edges with spin–orbit coupling (methods run: r²SCAN, r²SCAN+SOC) used 9.5 vCPU-minutes.", "A calculation may also rest on runs that weren't added for it."]}}